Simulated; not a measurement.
{"formula": "GeS2", "space_group": "P2_1/c", "property": "point defect", "of": {"defect": "Al on Ge's site", "site": ["Ge", "4e", 0.1734, 0.6925, 0.7761]}, "method": {"name": "HSE06 supercell at one k-point, with the atoms held where r²SCAN+rVV10 left them after a search in PBEsol, and corrected for its size", "program": "VASP 6.6.1, with our DFT code for the band gap and the permittivities, and pydefect 0.10.1 for the correction", "known_error": "Only two deep acceptors' levels were checked, which were 0.06 and 0.13 eV deeper than measured; it binds localised holes less deeply than our study in r²SCAN, by up to 2 eV in the widest gaps."}, "notes": ["This Al has no valence electron left to give once the defect's charge is −1, so at +1 the further holes are on the host's atoms, some of which may have formed a new bond. Only the nearest neighbours are listed, so longer bonds may be left out.", "The remaining notes are on the crystal's structure and ground state.", "A real form can lie above another if it is made at high pressure or temperature. DFT can also misrank two forms, as r²SCAN puts rutile above anatase, and hcp Co above bcc.", "The gap in r²SCAN+rVV10 is typically 20 to 30% too narrow, by our tests."], "caution": "Some of these results are doubtful; see the notes after them.", "values": {"host_band_gap_eV": 3.47, "stable_charges": [1, 0, -1], "transition_levels": [{"charges": "+1/0", "above_valence_band_eV": 0.55, "below_conduction_band_eV": 2.92}, {"charges": "0/-1", "above_valence_band_eV": 0.6, "below_conduction_band_eV": 2.87}]}, "structure": {"cell": {"a": 6.719, "b": 16.122, "c": 11.445, "beta": 90.79}, "sites": [["Ge", "4e", 0.1576, 0.1527, 0.279], ["Ge", "4e", 0.1734, 0.6925, 0.7761], ["Ge", "4e", 0.329, 0.1516, 0.7208], ["Ge", "4e", 0.3399, 0.5026, 0.7045], ["S", "4e", 0.0731, 0.1691, 0.5998], ["S", "4e", 0.1686, 0.6772, 0.2133], ["S", "4e", 0.1763, 0.6091, 0.622], ["S", "4e", 0.2213, 0.0364, 0.3779], ["S", "4e", 0.2727, 0.1129, 0.1053], ["S", "4e", 0.3293, 0.2442, 0.8633], ["S", "4e", 0.3332, 0.0257, 0.8006], ["S", "4e", 0.4202, 0.6677, 0.9019]], "relaxed_in": "r²SCAN+rVV10", "starting_structure": "a measured one from the Crystallography Open Database"}, "ground_state": {"method": "r²SCAN+rVV10", "program": "our DFT code", "energy_above_hull_meV_per_atom": 8, "magnetic_order": "none"}, "notes_on_the_results": {"notes": ["Charges from +1 to −1 were calculated, in a supercell of 96 atoms whose images lie 13.2 Å apart. There, at one mean-value k-point, away from Γ, VASP relaxed ten defect structures with PBEsol, and then, with r²SCAN+rVV10, the best at each charge that the defect held. A relaxation stops, often at its first step in the second functional, once it is predicted to gain under 4 meV more in the first or 8 meV in the second, and that gain is counted. One that runs out of steps may have up to 50 meV left. The size correction (after Kumagai and Oba) uses a static permittivity of 4.2 to 8.0 by axis. Of three sites it is on the one that is lowest at a charge of −1, by 0.01 and 0.11 eV in PBEsol. Its other charges were started only there, and on another site its levels may differ. Of the four sites that Ge has, only three were calculated.", "VASP then ran HSE06 on four of the defect's structures and on the perfect cell, with the atoms held. Those are the states that were stable in r²SCAN or might become so, and the hybrid hasn't tested any other charge. The valence-band top is the perfect cell's highest level, moved by r²SCAN's step from its k-point to the true top, and the gap of 3.5 eV is HSE06's by our DFT code.", "As the Fermi level rises through the gap, the defect's charge goes from +1 to 0, then −1. (+1/0) lies 0.55 eV above the valence-band top and 2.92 eV below the conduction-band bottom. (0/−1) lies 0.60 eV above the valence-band top and 2.87 eV below the conduction-band bottom.", "Counting from the valence-band top, the study from r²SCAN+rVV10's energies, in the same gap, has (+1/0) unsettled at 0.06 eV; (0/−1) at 0.98 eV. That study's energy at a charge of 0 isn't plain r²SCAN's, whose self-interaction tends to spread a carrier. The trapped hole's energy is taken from its orbital, as calculated in the same structure without that carrier.", "At a charge of −1, it has 4 S at 2.24 Å, where Ge had 4 S at 2.22 Å. At a charge of 0, with one unpaired electron and 53% of the atoms' spin on one S, it has 4 S at 2.21 to 2.31 Å, where Ge had 4 S at 2.22 Å. At a charge of +1, it has 4 S at 2.18 to 2.34 Å, where Ge had 4 S at 2.22 Å, and one S atom has moved 1.4 Å off its site.", "With self-interaction taken out, the study in r²SCAN traps a hole 0.98 eV from the valence-band top, at a charge of 0. Methods can differ by half an eV or more on such a carrier, even on one structure.", "The charge 0 is stable by only 0.02 eV, which is within this method's error, so it may not be stable at all. HSE06 often makes so wide a gap too narrow, by a few tenths of an eV or, in the widest, by over 2 eV, so levels may lie further from one edge or both than is given, and one just inside the true gap may be missed.", "The remaining notes are on the crystal's structure and ground state.", "The crystal lies 8 meV per atom above another structure of this formula, a measured one (COD 1528803) in space group I-42d, whose strongest bonds, judged by their lengths, form a three-dimensional network."]}, "run_times": {"this_property": ["Our DFT code, r²SCAN single point, 2 runs (48 atoms): 10 s (8 k-points) and 20 s (36 k-points) on 16 vCPUs (AMD EPYC).", "Our DFT code, r²SCAN single point with band energies, 3 runs (48 atoms): from 15 s (8 k-points, bands at 15 k-points) to 27 s (8 k-points, bands at 37 k-points) on 16 vCPUs (AMD EPYC), summing to 63 s.", "Our DFT code, HSE06 single point with band energies (48 atoms, 4 k-points, bands at 2 k-points): 3.3 min on 32 vCPUs (AMD EPYC).", "Our DFT code, r²SCAN DFPT Γ-point phonons, permittivity and Born charges with their ground state (48 atoms, 16 k-points, 16-point k-mesh for the density and further k-points of its own for the field's response): 8.4 min on 16 vCPUs (AMD EPYC).", "pydefect, finite-size charge corrections, 18 runs: 2 to 5 s each on 4 vCPUs (Intel Xeon), summing to 50 s.", "Its runs, timed or not, include those on the perfect crystal, and the semilocal search for the defect's structures."]}}